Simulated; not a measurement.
{"formula": "La2ZnCoO6", "space_group": "R-3", "property": "altermagnetism and spin splitting", "method": {"name": "r²SCAN+U (U = 2.3 eV on Co)", "program": "dft", "known_error": "Its classing of a given order agreed with a second analysis for all 137 antiferromagnets in our tests, so it is as sure as the calculated order and structure."}, "notes": ["In the calculated order, spins are opposed in all of the Co–Co pairs at 5.43 Å and in none at 5.52 Å. The real crystal's pattern can be another.", "The remaining notes are on the crystal's structure and ground state.", "In our tests on oxides, the gap in r²SCAN with a U missed measured ones by 0.5 eV on average, and was about as often too wide as too narrow.", "r²SCAN+U can choose the wrong magnetic order, or give one to a crystal that really has none."], "caution": "The crystal's structure or ground state is in some doubt; see the notes after the results.", "structure": {"cell": {"a": 5.52, "c": 13.184}, "sites": [["La", "6c", 0, 0, 0.2507], ["Zn", "3a", 0, 0, 0], ["Co", "3b", 0, 0, 0.5], ["O", "18f", 0.0161, 0.449, 0.2478]], "relaxed_in": "r²SCAN+U (U = 2.3 eV on Co)", "starting_structure": "a calculated one from the Open Quantum Materials Database"}, "values": {"is_altermagnet": false, "largest_spin_moment_within_a_sphere_μB": 1.07}, "ground_state": {"method": "r²SCAN+U", "program": "dft", "energy_above_hull_meV_per_atom": 0, "magnetic_order": "antiferromagnetic"}, "notes_on_the_results": {"notes": ["It isn't an altermagnet, since a translation takes one spin's atoms to the other's, which makes the two spins' bands the same at every k-point. None of the orders that were searched is one.", "The remaining notes are on the crystal's structure and ground state.", "The crystal's relaxation moved far from the starting structure.", "The crystal's relaxation began in space group P-1 with 10 atoms in the primitive cell, and ended within 0.03 Å of the higher symmetry of space group R-3."]}}